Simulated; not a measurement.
{"formula": "MoInSn", "space_group": "Fddd", "property": "Bader charges", "method": {"name": "r²SCAN, with Bader's analysis of the density", "program": "our DFT code", "known_error": "In our tests on over 100 crystals, our DFT code's and VASP's mean charges of an element differed by 0.01 e in the median, and by about 0.3 e at most, in perchlorates, where our DFT code's match a calculation with all the electrons."}, "notes": ["A Bader charge is not an oxidation state: in a salt it's usually smaller, and in an alloy it also counts how the atoms share the space.", "Our own script averages the atoms' charges, and gives any maximum of the density on a bond between two like atoms of a non-metal or metalloid to those atoms.", "Electrons between the atoms, as in an electride, count as an atom's unless the density has a maximum there.", "The values leave out spin–orbit coupling.", "The remaining notes are on the crystal's structure and ground state.", "r²SCAN puts grey tin, the reference for Sn, about 0.1 eV per atom too far below white tin, the metal (against the real difference in Mehl et al., arXiv:2010.07168). So a metal's formation energy can be about 0.1 eV too high for each Sn atom, as our fit to measured intermetallics also finds, with a wide scatter. That changes its energy above the hull only where elemental Sn is a competing phase."], "structure": {"origin_choice": 2, "cell": {"a": 5.648, "b": 9.684, "c": 18.657}, "sites": [["Mo", "16g", 0.125, 0.125, 0.2521], ["In", "16g", 0.125, 0.125, 0.5319], ["Sn", "16f", 0.125, 0.2896, 0.125]], "relaxed_in": "r²SCAN", "starting_structure": "a calculated one from the Alexandria database"}, "values": {"mean_charges_e": {"Mo": 0.03, "In": 0.09, "Sn": -0.12}, "mean_basin_volumes_Å3": {"Mo": 18.0, "In": 21.8, "Sn": 23.9}}, "ground_state": {"method": "r²SCAN", "program": "our DFT code", "energy_above_hull_meV_per_atom": 103, "magnetic_order": "none"}, "run_times": {"this_property": ["Our DFT code, r²SCAN single point with Bader charges (12 atoms, 375 k-points): 8 s on 16 vCPUs (AMD EPYC)."]}}